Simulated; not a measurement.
{"formula": "NiPdSn4", "space_group": "P4/mmm", "property": "optical response and colour of a metal", "method": {"name": "r²SCAN", "program": "dft", "known_error": "In our tests on 21 metals, its reflectance near 633 nm missed the measured one by 4 percentage points in the median, but by 19 to 28 in copper, TiN and AuAl₂, and in an earlier test by 38 in VN."}, "notes": ["The spectrum is that of independent particles, without local fields or spin–orbit coupling. The free electrons' damping isn't calculated, but taken as 0.1 eV. The transitions between bands are smeared by 0.1 eV, and their lifetimes, which would smooth peaks and dips, are left out.", "A reflectance is a flat surface's at normal incidence, and the colour is that of its mirror reflection in daylight. They and ε are means over polarisations. The film is free-standing and has that mean ε, and the sunlight is AM1.5G. The sphere is far smaller than the wavelength, and a value for a range is a mean over photon energy. The dip is the lowest clear local minimum from 390 to 750 nm, and its place is only rough.", "The lowest plasmon is taken as the first energy at which ε₁ rises through zero with an ε₂ under 2, or under 5 if that zero is sharp. The strongest peak of energy loss can lie far higher. Over 8 eV ε₁ often grazes zero, so the plasmon can be many eV wide, and another zero could have counted. Its energy hasn't been tested against measurement.", "The remaining notes are on the crystal's structure and ground state.", "r²SCAN puts grey tin, the reference for Sn, about 0.1 eV per atom too far below white tin, the metal (against the real difference in Mehl et al., arXiv:2010.07168). So a metal's formation energy can be about 0.1 eV too high for each Sn atom, as our fit to measured intermetallics also finds, with a wide scatter. That changes its energy above the hull only where elemental Sn is a competing phase."], "values": {"unscreened_plasma_energy_of_free_electrons_eV": 6.21, "least_unscreened_plasma_energy_over_polarisations_eV": 6.14, "polarisation_of_plasmon_and_onset": "none, as they are those of the mean ε", "lowest_plasmon_eV": 14.28, "interband_onset_eV": null, "reflectance_percent": {"450 nm": 61, "550 nm": 65, "633 nm": 68, "650 nm": 68}, "permittivity_at_633_nm": {"ε1": -12, "ε2": 35}, "dip_in_reflectance": {"wavelength_nm": 390, "reflectance_percent": 55}, "interband_ε2": {"0.5 eV": 30, "0.75 eV": 18, "1 eV": 16, "1.25 eV": 19, "1.5 eV": 26, "2 eV": 31, "3 eV": 14, "5 eV": 7.0}, "plasmonic_quality_−ε1/ε2_at_633_nm": 0.34, "colour_CIELAB": {"L*": 85, "a*": 0, "b*": 4, "C*": 4}, "sunlight_absorbed_by_an_opaque_piece_percent": 35, "daylight_through_a_10_nm_film_percent": 16, "width_of_hyperbolic_range_eV": 0.0, "absorption_of_a_small_sphere_in_water_um2_per_um3": {"400 to 700 nm": 13, "700 to 1350 nm": 5.0}, "mean_interband_ε2_from_800_to_2500_nm": 20}, "structure": {"cell": {"a": 4.48, "c": 6.397}, "sites": [["Ni", "1a", 0, 0, 0], ["Pd", "1d", 0.5, 0.5, 0.5], ["Sn", "4i", 0, 0.5, 0.2414]], "relaxed_in": "r²SCAN", "starting_structure": "a calculated one from the Alexandria database"}, "ground_state": {"method": "r²SCAN", "program": "dft", "energy_above_hull_meV_per_atom": 14, "magnetic_order": "none"}, "notes_on_the_results": {"notes": ["The free electrons' plasma energy is 6.21 eV (6.3 across c and 6.1 along c). The mean ε₁ first rises through zero at 1.27 eV, but with an ε₂ of 21 that is too damped to count as a plasmon. The lowest zero that is sharp, or has little loss, is the plasmon at 14.28 eV.", "Up to 8 eV, the mean ε₂ of the transitions between bands has a local peak of 42 at 1.8 eV. It is already over 1 at 0.3 eV, the lowest energy that is looked at, so no onset is given. A clear window, in which it stays under 1 just above the plasmon, is looked for only where the plasmon lies under 5 eV.", "Between 0.5 and 5 eV, a small sphere of it in water absorbs with its most prominent peak at 1.22 eV, where its cross-section for each volume is 6.6 μm² per μm³ and ε is −3.4 + 18i for the polarisation that absorbs most. By 5 eV that cross-section has risen further, to 76. The sphere's plasmon needs ε₁ near −3.5 and a small ε₂.", "From 1.19 eV to 1.27 eV, ε₁ is negative for one polarisation and positive for another, and that is the widest of several such stretches. But to count as hyperbolic it has to be larger in size than ε₂ in both, and no such range is 0.05 eV wide. Within that stretch it comes nearest at 1.24 eV, where ε is −2.1 + 18i across c and 1.4 + 27i along c."]}, "run_times": {"this_property": ["r²SCAN single point with independent-particle optics (6 atoms, 490 k-points, 245-point k-mesh for the optics, 95 bands, k·p interpolation between the k-points): 27 s on 4 vCPUs (AMD EPYC)."]}}